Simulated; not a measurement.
{"formula": "ScPd4Au", "space_group": "Cmmm", "property": "orbital make-up of the electronic states", "method": {"name": "r²SCAN, with Löwdin's projections of the states", "program": "our DFT code", "known_error": "In our tests on 61 crystals, our DFT code and VASP agreed within 0.05 eV on a centre and 1 point on a share nine times in ten, but another choice of orbitals often changes a share by 10 to 60% of itself, and typically moves a centre by 0.1 eV, or by 0.3 for an early metal's d and 0.7 for a metal's p."}, "notes": ["Our DFT code projects the states on free atoms' orbitals, made orthogonal by Löwdin's method, and our own script averages over energy, so counts and shares are approximate.", "A shell's centre is the mean energy of the middle 80% of its filled states, over all its element's atoms, and its marks are the means around their 10% and 90% points. Its count includes its share of the bonds, so a formally empty shell has one too.", "Energies are from the Fermi level, and states are counted down to −12 eV, or −17 for Sc 3d. A shell may have gaps between its marks, so its centre is a mean and needn't be a level. Weight in a distant band can pull a mark far out, and the centre too.", "Densities of states are of both spins, and are converged to about 5%, except beside narrow peaks and in dips. Those at the Fermi level are averaged over about 0.1 eV, so beside a steep edge they take in its tail.", "The rest of the states lies in shells that aren't named, such as most elements' outer s, or in no orbital, as between the atoms. Most metals' empty p shells aren't projected on, so their neighbours' counts and shares take in part of that weight.", "The d shell of Sc is wide enough to take in part of the neighbours' states, so its weight in the filled states and at the Fermi level can be too high.", "These states are calculated without spin–orbit coupling, which would split Au 5d."], "structure": {"cell": {"a": 4.049, "b": 11.578, "c": 4.061}, "sites": [["Sc", "2a", 0, 0, 0], ["Pd", "4i", 0, 0.3354, 0], ["Pd", "4j", 0, 0.168, 0.5], ["Au", "2c", 0.5, 0, 0.5]], "relaxed_in": "r²SCAN", "starting_structure": "a calculated one from the Alexandria database"}, "values": {"filled_shells": {"Sc 3d": {"electrons_per_atom": 1.7, "centre_eV": -2.97, "lower_mark_eV": -5.7, "upper_mark_eV": -0.8}, "Pd 4d": {"electrons_per_atom": 9.4, "centre_eV": -2.62, "lower_mark_eV": -4.7, "upper_mark_eV": -0.9}, "Au 5d": {"electrons_per_atom": 9.6, "centre_eV": -4.96, "lower_mark_eV": -5.8, "upper_mark_eV": -2.2}}, "states_at_the_fermi_level_per_eV_per_atom": 0.29, "mean_states_per_eV_per_atom_in_ranges_from_the_fermi_level": {"−1.5 to 0 eV": 1.11, "−0.3 to 0 eV": 0.31, "0 to 0.3 eV": 0.4, "0 to 1.5 eV": 0.36}, "shares_at_the_fermi_level_percent": {"Pd 4d": 47, "Sc 3d": 13, "Au 5d": 4, "the rest": 37}, "states_at_the_fermi_level_per_eV_per_atom_of_its_element": {"Sc 3d": 0.23, "Pd 4d": 0.2, "Au 5d": 0.062}}, "ground_state": {"method": "r²SCAN", "program": "our DFT code", "energy_above_hull_meV_per_atom": 17, "magnetic_order": "none"}, "notes_on_the_results": {"notes": ["Within 1.5 eV of the Fermi level the density of states, per eV and atom and averaged over about 0.1 eV, is highest (1.68) at −1.30 eV. Within 1.5 eV of the Fermi level it is lowest (0.26) at −0.10 eV."]}, "run_times": {"this_property": ["Our DFT code, r²SCAN single point with density of states (6 atoms, 9×9×9 k-mesh, 4,624-point k-mesh for the density of states): 23 s on 16 vCPUs (AMD EPYC)."]}}